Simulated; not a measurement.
{"formula": "LaSc5In3", "space_group": "P-62m", "property": "magnetic ground state among collinear orders", "method": {"name": "r²SCAN", "program": "dft", "known_error": "On metals with no moment on V to Ni or in an f shell in our tests, it told rightly whether a magnet has a net moment or is an antiferromagnet in 4 of 7, gave moments to 7 of 18 that have no magnetic order, and made weak magnets' moments several times too large. Its competing phases and elements may have used any of our builds. Put on one zero, their energies agreed within 0.13 meV per atom in nine of ten, but about one magnetic run in fifty ended in another state."}, "notes": ["The moments are spins alone, and a site's is that within a sphere whose radius is about 0.4 of its atom's shortest bond.", "A label such as Sc3 counts that element's sites, in the structure's order."], "caution": "Some of these results are doubtful; see the notes after them.", "values": {"magnetic_order": "antiferromagnetic", "kind_of_order_is_decided_in_this_method": false, "net_moment_μB_per_formula_unit": 0.0, "site_moments_μB": {"La": [0.05, -0.05], "Sc3": [0.3, -0.3], "Sc2": [0.14, -0.14], "In2": [0.04, -0.04]}, "list_of_orders": [{"order": "spins opposed in half of the Sc–Sc pairs at 3.20 Å, none at 5.13 Å and all at 5.65 Å", "energy_meV_per_magnetic_atom": -7.1}, {"order": "parallel spins with another filling of the orbitals", "energy_meV_per_magnetic_atom": -7.1}, {"order": "parallel spins", "energy_meV_per_magnetic_atom": 0}, {"order": "spins opposed in all of the La–La pairs at 3.20 Å, none of the Sc–Sc pairs at 3.20 Å and half of the La–Sc pairs at 5.15 Å", "energy_meV_per_magnetic_atom": 1.9}]}, "structure": {"cell": {"a": 8.917, "c": 6.407}, "sites": [["La", "2e", 0, 0, 0.2262], ["Sc", "3f", 0.3362, 0, 0], ["Sc", "3g", 0.6716, 0, 0.5], ["Sc", "4h", "1/3", "2/3", 0.255], ["In", "3f", 0.6557, 0, 0], ["In", "3g", 0.3463, 0, 0.5]], "relaxed_in": "r²SCAN", "starting_structure": "a calculated one from the Alexandria database"}, "ground_state": {"method": "r²SCAN", "program": "dft", "energy_above_hull_meV_per_atom": 50}, "notes_on_the_results": {"notes": ["By their coarse meshes of k-points, the list's energies can be several meV off.", "The crystal's relaxation began in space group P6_3/mcm with 18 atoms in the primitive cell, and didn't keep that symmetry.", "The magnetic order is undecided, since the lowest states are too close to rank with confidence. One of them has a net moment of 1.0 μB per formula unit, and the values are for another. Spins are parallel out to 3.14 Å, and opposed in all of the Sc3–Sc3 pairs at 3.27 Å. The spins form (001) layers 3.3 Å apart, two up and two down. DFT often gives a metal weak moments that the real one lacks, so this one's may not be real.", "This is the lowest state found from 14 collinear starts. The list's distances and energies, per magnetic atom, are from rougher runs with fewer k-points, on the structure to which parallel spins first relaxed. The order that ends lowest has half of Sc–Sc at 3.20 Å opposed. With the two compared states relaxed and with the full k-points, this state lies 3.0 meV per magnetic atom below parallel spins. The list leaves out further states, from +2.1 up. The atoms that count as magnetic here are 2/5 of the Sc.", "Parallel spins gain 19.6 meV per magnetic atom by a distortion that changes the crystal's symmetry, to which an opposed order led, and the comparison allows for that."]}}